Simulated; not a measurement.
{"formula": "MnNi6Rh", "space_group": "P4/mmm", "property": "Bader charges", "method": {"name": "r²SCAN, with Bader's analysis of the density", "program": "our DFT code", "known_error": "In our tests on over 100 crystals, our DFT code's and VASP's mean charges of an element differed by 0.01 e in the median, and by about 0.3 e at most, in perchlorates, where our DFT code's match a calculation with all the electrons."}, "notes": ["A Bader charge is not an oxidation state: in a salt it's usually smaller, and in an alloy it also counts how the atoms share the space.", "Our own script averages the atoms' charges, and gives any maximum of the density on a bond between two like atoms of a non-metal or metalloid to those atoms.", "Electrons between the atoms, as in an electride, count as an atom's unless the density has a maximum there.", "The remaining notes are on the crystal's structure and ground state.", "r²SCAN can give a metal moments that are too large, or that the real one lacks, and can choose the wrong order."], "caution": "The crystal's structure or ground state is in some doubt; see the notes after the results.", "values": {"mean_charges_e": {"Mn": 0.68, "Ni": -0.06, "Rh": -0.3}, "mean_basin_volumes_Å3": {"Mn": 10.2, "Ni": 11.1, "Rh": 14.4}}, "structure": {"cell": {"a": 5.048, "c": 3.584}, "sites": [["Mn", "1a", 0, 0, 0], ["Ni", "2f", 0, 0.5, 0], ["Ni", "4k", 0.2501, 0.2501, 0.5], ["Rh", "1c", 0.5, 0.5, 0]], "relaxed_in": "r²SCAN", "starting_structure": "a calculated one from the Alexandria database"}, "ground_state": {"method": "r²SCAN", "program": "our DFT code", "energy_above_hull_meV_per_atom": 23, "magnetic_order": "ferromagnetic"}, "notes_on_the_results": {"notes": ["The remaining notes are on the crystal's structure and ground state.", "The ground state leaves out spin–orbit coupling, which is strong on Rh, and can change or remove the moments, and with them the order and any gap."]}, "run_times": {"this_property": ["Our DFT code, r²SCAN single point with Bader charges (8 atoms, 900 k-points, spin-polarised): 95 s on 4 vCPUs (AMD EPYC)."]}}